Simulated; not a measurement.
{"formula": "Ba2Ag2CuMgF14", "space_group": "P-1", "property": "electric field gradients and quadrupole couplings", "method": {"name": "r²SCAN+U (U = 3 eV on Cu)", "program": "dft", "known_error": "In our tests on 74 crystals, none a known magnet or with a U, 83 quadrupole couplings lay typically 10% from the measured ones, but small ones can be far off, and in four salts with nearly degenerate d orbitals Fe's Mössbauer splittings were mostly 1.6 to 3 times too large."}, "notes": ["The gradients are for atoms at rest. Vzz is the tensor's principal value of largest size. A coupling is the size of eQVzz/h, for the isotope's tabulated quadrupole moment Q (Stone, IAEA, INDC(NDS)-0833, 2021). A site's number counts its element's sites in the structure's order.", "The gradients are those of the magnetic state, whose order, uneven filling of the orbitals or slight distortion can give a site a gradient or an asymmetry that the structure's symmetry forbids. Where it makes a site's atoms differ, the largest is given. An NQR line leaves out the hyperfine field of that order, which would split it.", "The remaining notes are on the crystal's structure and ground state.", "r²SCAN+U can choose the wrong magnetic order, or give one to a crystal that really has none.", "Where Cu is beyond divalent, the gap and the moments can be false: r²SCAN with a U gave both to LaCuO₃, whose films are paramagnetic metals (Wang et al., arXiv:2504.07369, 2025)."], "caution": "The crystal's structure or ground state is in some doubt; see the notes after the results.", "structure": {"cell": {"a": 5.251, "b": 7.496, "c": 14.805, "alpha": 89.54, "beta": 89.91, "gamma": 69.6}, "sites": [["Ag", "2i", 0.3651, 0.2341, 0.127], ["Ag", "2i", 0.4002, 0.2334, 0.627], ["Ba", "2i", 0.2375, 0.3687, 0.3788], ["Ba", "2i", 0.3933, 0.3682, 0.879], ["Cu", "1a", 0, 0, 0], ["Cu", "1b", 0, 0, 0.5], ["Mg", "2i", 0.0491, 0.0016, 0.7502], ["F", "2i", 0.0465, 0.0811, 0.3806], ["F", "2i", 0.0681, 0.2217, 0.2195], ["F", "2i", 0.0647, 0.2743, 0.5441], ["F", "2i", 0.1268, 0.9173, 0.1194], ["F", "2i", 0.1234, 0.3471, 0.7291], ["F", "2i", 0.1459, 0.5089, 0.0885], ["F", "2i", 0.2292, 0.1517, 0.0061], ["F", "2i", 0.293, 0.7781, 0.2803], ["F", "2i", 0.3807, 0.8469, 0.494], ["F", "2i", 0.3548, 0.0257, 0.8331], ["F", "2i", 0.3389, 0.7255, 0.9559], ["F", "2i", 0.3447, 0.5091, 0.5896], ["F", "2i", 0.3801, 0.9728, 0.6668], ["F", "2i", 0.4766, 0.6485, 0.7713]], "relaxed_in": "r²SCAN+U (U = 3 eV on Cu)", "starting_structure": "a calculated one from the Materials Project"}, "values": {"sites": {"Ag1": {"Vzz_1e21_V_per_m2": -2.94, "asymmetry": 0.21}, "Ag2": {"Vzz_1e21_V_per_m2": -2.84, "asymmetry": 0.21}, "Ba1": {"Vzz_1e21_V_per_m2": -3.91, "asymmetry": 0.6, "isotope": "137Ba", "quadrupole_coupling_size_MHz": 22.3, "highest_NQR_line_MHz": 11.8}, "Ba2": {"Vzz_1e21_V_per_m2": -3.46, "asymmetry": 0.63, "isotope": "137Ba", "quadrupole_coupling_size_MHz": 19.7, "highest_NQR_line_MHz": 10.5}, "Cu1": {"Vzz_1e21_V_per_m2": -22.3, "asymmetry": 0.24, "Vzz_axis": "at 89° to its shortest bond (to F)", "isotope": "63Cu", "quadrupole_coupling_size_MHz": 119, "highest_NQR_line_MHz": 60.0}, "Cu2": {"Vzz_1e21_V_per_m2": -22.3, "asymmetry": 0.27, "Vzz_axis": "at 89° to its shortest bond (to F)", "isotope": "63Cu", "quadrupole_coupling_size_MHz": 119, "highest_NQR_line_MHz": 60.0}, "Mg": {"Vzz_1e21_V_per_m2": 1.0, "asymmetry": 0.4, "isotope": "25Mg", "quadrupole_coupling_size_MHz": 4.8, "highest_NQR_line_MHz": 1.4}, "F1": {"Vzz_1e21_V_per_m2": 9.28, "asymmetry": 0.39}, "F2": {"Vzz_1e21_V_per_m2": 11.8, "asymmetry": 0.25}, "F3": {"Vzz_1e21_V_per_m2": 12.3, "asymmetry": 0.22}, "F4": {"Vzz_1e21_V_per_m2": 9.27, "asymmetry": 0.38}, "F5": {"Vzz_1e21_V_per_m2": 13.5, "asymmetry": 0.07}, "F6": {"Vzz_1e21_V_per_m2": 14.3, "asymmetry": 0.16}, "F7": {"Vzz_1e21_V_per_m2": 12.5, "asymmetry": 0.66}, "F8": {"Vzz_1e21_V_per_m2": 11.8, "asymmetry": 0.24}, "F9": {"Vzz_1e21_V_per_m2": 12.5, "asymmetry": 0.66}, "F10": {"Vzz_1e21_V_per_m2": 12.4, "asymmetry": 0.6}, "F11": {"Vzz_1e21_V_per_m2": 12.4, "asymmetry": 0.21}, "F12": {"Vzz_1e21_V_per_m2": 14.2, "asymmetry": 0.16}, "F13": {"Vzz_1e21_V_per_m2": 12.4, "asymmetry": 0.61}, "F14": {"Vzz_1e21_V_per_m2": 13.7, "asymmetry": 0.08}}}, "ground_state": {"method": "r²SCAN+U", "program": "dft", "energy_above_hull_meV_per_atom": 53, "magnetic_order": "antiferromagnetic"}, "notes_on_the_results": {"notes": ["By Löwdin's projections, Cu1's d orbitals hold 9.14 electrons, and dxy + dx²−y² − (dxz + dyz)/2 − dz² is −0.76, with z along the axis of Vzz; Cu2's d orbitals hold 9.14 electrons, and dxy + dx²−y² − (dxz + dyz)/2 − dz² is −0.76, with z along the axis of Vzz. These counts move charge from anions to cations, so they compare only between sites with like neighbours, and to about 0.03 electron. A positive imbalance makes Vzz more positive, but uneven p orbitals, which aren't counted, often outweigh it.", "The remaining notes are on the crystal's structure and ground state.", "The crystal's structure is within 0.1 Å of space group C2/c.", "The electrons with a U may settle in several states, and this is the lowest that a search found in this cell.", "The crystal has moments on Ag, which has no U, and in our tests on such compounds the gap in r²SCAN+U was typically a third of HSE06's."]}, "run_times": {"this_property": ["r²SCAN+U single point with electric field gradients (80 atoms, 48 k-points, spin-polarised): 10 min on 16 vCPUs (AMD EPYC).", "r²SCAN+U single point (80 atoms, 48 k-points, spin-polarised): 3.5 min on 32 vCPUs (AMD EPYC).", "Together these used 4.5 vCPU-hours."]}}